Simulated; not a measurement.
{"formula": "Sn5SbTe4", "space_group": "I4/mmm", "property": "Bader charges", "method": {"name": "r²SCAN+rVV10, with Bader's analysis of the density", "program": "our DFT code", "known_error": "In our tests on over 100 crystals, our DFT code's and VASP's mean charges of an element differed by 0.01 e in the median, and by about 0.3 e at most, in perchlorates, where our DFT code's match a calculation with all the electrons."}, "notes": ["Sites are numbered by element in the order of the structure's list, and are given only where an element's atoms differ by 0.05 e or more.", "A Bader charge is not an oxidation state: in a salt it's usually smaller, and in an alloy it also counts how the atoms share the space.", "Our own script averages the atoms' charges, and gives any maximum of the density on a bond between two like atoms of a non-metal or metalloid to those atoms.", "Electrons between the atoms, as in an electride, count as an atom's unless the density has a maximum there.", "The values leave out spin–orbit coupling."], "structure": {"cell": {"a": 4.423, "c": 31.597}, "sites": [["Sn", "2a", 0, 0, 0], ["Sn", "4e", 0, 0, 0.2011], ["Sn", "4e", 0, 0, 0.4031], ["Sb", "2b", 0, 0, 0.5], ["Te", "4e", 0, 0, 0.0995], ["Te", "4e", 0, 0, 0.3003]], "relaxed_in": "r²SCAN+rVV10", "starting_structure": "a calculated one from the Alexandria database"}, "values": {"mean_charges_e": {"Sn": 0.62, "Sb": -0.44, "Te": -0.66}, "charges_of_unlike_sites_e": {"Sn1": 0.47, "Sn2": 0.68, "Sn3": 0.63}, "mean_basin_volumes_Å3": {"Sn": 25.7, "Sb": 34.0, "Te": 36.6}}, "ground_state": {"method": "r²SCAN+rVV10", "program": "our DFT code", "energy_above_hull_meV_per_atom": 17, "magnetic_order": "none"}, "run_times": {"this_property": ["Our DFT code, r²SCAN+rVV10 single point with Bader charges (10 atoms, 288 k-points): 25 s on 4 vCPUs (AMD EPYC)."]}}